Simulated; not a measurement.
{"formula": "Ca2Mg4Zn", "space_group": "R-3m", "property": "relaxed structure and formation energy", "method": {"name": "r²SCAN", "program": "dft", "known_error": "On alloys and other crystals with few anions or none in our tests, it missed measured formation enthalpies by 0.05 eV per atom and volumes by 1.5% on average. Its competing phases and elements may have used any of our builds. Put on one zero, their energies agreed within 0.13 meV per atom in nine of ten, but about one magnetic run in fifty ended in another state."}, "notes": ["A learned potential took the relaxation's first steps, and DFT finished it. No distortion of lower symmetry was looked for, except any that an order of spins or orbitals brings, so the crystal may be unstable against one.", "The hull is built from a list of measured and predicted phases of these elements, in the same method. Most of those were relaxed by a learned potential and then loosely by DFT, which in a few left the potential's cell as it was.", "The states at the Fermi level are averaged over about 0.1 eV.", "A label such as Mg1 counts that element's sites, in the structure's order.", "The formation energy is relative to fcc Ca, hcp Mg and hcp Zn.", "Our list of phases has no other structure of this formula, so none was compared."], "caution": "Some of these results are doubtful; see the notes after them.", "values": {"formation_energy_eV_per_atom": -0.059, "energy_above_hull_meV_per_atom": 98, "cohesive_energy_eV_per_atom": 1.84, "band_gap_eV": 0.0, "states_at_fermi_level_per_eV_per_atom": 0.47, "unenhanced_sommerfeld_coefficient_mJ_per_K2_per_mol_of_atoms": 1.11, "density_g_per_cm3": 2.27, "volume_Å3_per_atom": 25.32, "magnetic_order": "none", "dimensions_of_bonding": 3, "is_polar": false, "nearest_neighbours_Å": {"Mg–Mg": 2.87, "Mg–Zn": 2.94, "Ca–Zn": 3.21}, "neighbours": {"Ca": "3 Zn at 3.21 Å, 8 Mg at 3.27 to 3.57 Å and 3 Ca at 3.68 Å", "Mg1": "1 Zn at 2.94 Å, 6 Mg (3 at 3.10 and 3 at 3.40 Å) and 4 Ca (1 at 3.44 and 3 at 3.57 Å)", "Mg2": "4 Mg (1 at 2.87 and 3 at 3.10 Å) and 4 Ca (3 at 3.27 and 1 at 3.32 Å)", "Zn": "2 Mg at 2.94 Å and 6 Ca at 3.21 Å"}, "lowest_mixture_of_other_formulas": [{"formula": "CaMg2Zn", "space_group": "Cmcm", "share_of_atoms": 0.571, "formation_energy_eV_per_atom": -0.175, "structure_is_from": "OQMD"}, {"formula": "CaMg2", "space_group": "P6_3/mmc", "share_of_atoms": 0.429, "formation_energy_eV_per_atom": -0.131, "structure_is_from": "the Materials Project"}], "energy_above_that_mixture_meV_per_atom": 98}, "structure": {"cell": {"a": 5.25, "c": 22.278}, "sites": [["Ca", "6c", 0, 0, 0.2864], ["Mg", "6c", 0, 0, 0.1319], ["Mg", "6c", 0, 0, 0.4356], ["Zn", "3a", 0, 0, 0]], "relaxed_in": "r²SCAN", "before_relaxation": {"source": "a calculated one from the Alexandria database", "space_group": "R-3m", "cell": {"a": 5.267, "c": 22.42}, "sites": [["Ca", "6c", 0, 0, 0.2862], ["Mg", "6c", 0, 0, 0.1328], ["Mg", "6c", 0, 0, 0.4356], ["Zn", "3a", 0, 0, 0]]}}, "notes_on_the_results": {"notes": ["In a separate calculation of its elastic constants at 0 K, a strain lowered the structure's energy, so it came out mechanically unstable. These values are for it undistorted.", "No lower state came from starting with parallel or opposed spins."]}, "run_times": {"relaxation_and_ground_state": ["The learned potential PET-MAD, first guess at the structure, which DFT may not use (7 atoms): 15 s on 4 vCPUs (AMD EPYC).", "r²SCAN single point, 9 runs: from 10 s to 22 s (both of those: 7 atoms, 196 k-points, spin-polarised, light settings) on 4 vCPUs (Intel Xeon), summing to 2.1 min.", "r²SCAN single point, 2 runs (14 atoms, 128 k-points, spin-polarised, light settings): 14 to 22 s each on 16 vCPUs (Intel Xeon).", "r²SCAN relaxation (7 atoms, 196 k-points, 5 steps): 20 s on 4 vCPUs (Intel Xeon).", "r²SCAN single point with band energies (7 atoms, 256 k-points, bands at 150 k-points): 16 s on 4 vCPUs (Intel Xeon).", "Together these used 21 vCPU-minutes."]}}